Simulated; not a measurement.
{"title": "Br* + H* → HBr(g), at two bonded surface atoms (Si–Br and Si–H) on otherwise H-covered Si(110)", "sort": "recombinative desorption", "process": "epitaxy on Si from the vapour, or its doping, pretreatment or contamination", "equation": "Br* + H* → HBr(g)", "surface": "H-covered Si(110): unreconstructed. Each dangling bond bears H, except at the reacting site. The site is two bonded surface atoms (Si and Si), of which the first bears Br and the second H. In the equation, * marks a group on the surface.", "series": [{"series": "recombinative desorption, as the reaction changes (crystal: Si; face: (110); cover of the other sites: H; site: two bonded surface atoms)", "what_changes": "the reaction", "here": "Br* + H* → HBr(g), at two bonded surface atoms (Si–Br and Si–H)"}, {"series": "recombinative desorption, as the face changes (reaction: Br* + H* → HBr(g); crystal: Si; cover of the other sites: H)", "what_changes": "the face", "here": "(110), at two bonded surface atoms (Si–Br and Si–H)"}, {"series": "recombinative desorption, as the crystal changes (reaction: Br* + H* → HBr(g); face: (110); cover of the other sites: H; site: two bonded surface atoms)", "what_changes": "the crystal", "here": "Si, at two bonded surface atoms (Si–Br and Si–H)"}, {"series": "recombinative desorption, as the site changes (reaction: Br* + H* → HBr(g); crystal: Si; face: (110); cover of the other sites: H)", "what_changes": "the site", "here": "at two bonded surface atoms (Si–Br and Si–H)"}, {"series": "recombinative desorption, as the site's atoms change (reaction: Br* + H* → HBr(g); crystal: Si; face: (110); cover of the other sites: H; site: two bonded surface atoms)", "what_changes": "the site's atoms", "here": "at two bonded surface atoms (Si–Br and Si–H)"}], "method": {"slab": "The slab has 5 atomic layers, and was built at the bulk's r²SCAN+rVV10 lattice constants. Its lowest layer is held, as is the underside's ending of H. The top's reconstruction and cover were chosen, and weren't tested against others. For this record DFT relaxed all but the 24 held atoms of the slab's 84 (Si₆₀H₂₃Br), in a periodic cell of 11.53 by 10.87 Å at 90° (1.25 nm²) that is 25 Å high.", "dft": "Plane-wave PAW DFT in our DFT code, with a cutoff of 510 eV (around which the plane waves fade out), a 2×2 mesh of k-points shifted from Γ by 0.5 and 0.5 of a step, Gaussian smearing of 0.02 eV and a dipole correction. Each gas is one molecule in a box, at the same cutoff. Structures were converged on r²SCAN+rVV10's own forces, to 0.03 eV/Å unless a doubt says otherwise, by our optimiser, in which a learned potential only chooses the next point. Each energy is then a single point with a search for lower electronic states, magnetic ones included. The values in HSE06-D3(BJ), rev-vdW-DF2 and RPBE are such single points on r²SCAN+rVV10's structures, and not those methods' own minima or saddles. RPBE has no dispersion term, so can put a state that dispersion binds, as it does a large adsorbed molecule, far too high.", "search": "Paths were searched with the potential PET-MAD (PET-MAD-S 1.6, learned from r²SCAN without spin), with D3(BJ) added. From 3 choices of reacting atoms it relaxed 95 poses with the bonds half made, tried to climb from 3 of them to saddles, and drove the bonds from 10 other starts, and found 11 paths, repeats included. One of the lowest paths was then tried in DFT. Each saddle has a negative curvature in DFT, and was followed down on both sides. A lower path, or another reaction altogether, may exist.", "clusters": "A value “on a cluster” is the slab's in HSE06-D3(BJ), plus the named method's less HSE06-D3(BJ)'s on H13BrSi6, which is cut from each structure around the reacting atoms, with H on its 10 cut bonds. A gas is its own cluster. Those runs are our DFT code's, all-electron and scalar-relativistic, with the functionals in x2c-TZVPPall with added diffuse functions, and with no counterpoise correction. CCSD(T) is on restricted Hartree–Fock orbitals, with a frozen core and frozen natural orbitals, in x2c-TZVPPall, and MP2 adds the step to x2c-QZVPPall with diffuse functions, without extrapolating. Whatever the cluster leaves out, such as most of a molecule's binding by dispersion, stays the hybrid's. As a test of the cut, the change from r²SCAN+rVV10 to HSE06-D3(BJ) in the barrier differs by 0.04 eV between cluster and slab, or 1% of that value.", "zero_point_terms": "They are harmonic, from the vibrations of 10 atoms at and around the reacting bonds, with all the others held. Each is for r²SCAN+rVV10's own states, and needn't suit a method whose value is between others."}, "known_errors": ["This sort of step missed our check against measurements. Against 6 measured barriers to the desorption of H₂ from Si, Ge and diamond, and of HCl and HBr from Ge, with zero-point terms added and the lowest of our mechanisms for each, r²SCAN+rVV10 was off by 0.33 eV on average (15% of their mean size), and too high in 4. On the same structures the error was 0.34 eV (15%) in HSE06-D3(BJ), 0.43 eV (19%) in rev-vdW-DF2, 0.49 eV (21%) in RPBE. Of 8 differences over 0.3 eV between those cases, r²SCAN+rVV10 had the right sign in 8, and was off by 0.63 eV (39%) on average. Most of the references rest on desorption peaks with an assumed prefactor, and are uncertain by about 15%. The largest misses, on diamond, are each for one mechanism. ", "In 94 random steps of this kind, a second search with two to four times the tries found a path more than 0.1 eV lower, or one with no barrier, in 6, where barriers averaged 1.0 eV. Six slower ones hadn't ended, and neither search can find a mechanism that wasn't among its routes.", "On our structures, mostly of non-metals, VASP's single points repeated 133 of r²SCAN+rVV10's barriers to 0.008 eV on average (1% of their mean size), and 159 reaction energies to 0.012 eV (1%). A finer k-mesh moved such values by under 0.01 eV on average (under 1%), and by 0.17 eV at most.", "Energies are electronic ones, extrapolated to no smearing, with no zero-point, thermal or entropy terms and no spin–orbit coupling. They hold for this slab and coverage, and the slab's size wasn't varied for this case."], "doubts": ["Some of these results are doubtful; see the notes after them."], "reacting_bonds": {"site_and_mechanism": "the two groups join and leave", "bonds_to_form": ["Br84–H83"], "bonds_to_break": ["Si2–H83"], "pairs_that_the_search_drew_together": ["Si5–H83"], "bonds_free_to_break_or_stay": ["Si5–Br84"]}, "outcome": "One saddle was found on the path. The path's largest rise is from the surface before the step to the products apart.", "values": [{"quantity": "barrier", "definition": "The energy of the saddle less that of the surface before the step.", "eV": {"r²SCAN+rVV10": 2.89, "CCSD(T) on a cluster": 3.01, "HSE06-D3(BJ)": 2.83, "rev-vdW-DF2": 2.62, "RPBE": 2.41, "ωB97M-V on a cluster": 3.02}, "agreement": "The slab's 3 methods with dispersion span 0.27 eV, or 9% of r²SCAN+rVV10's value.", "zero_point_term_to_add_eV": {"r²SCAN+rVV10": -0.08}}, {"quantity": "reverse barrier", "definition": "The energy of the saddle less that of the path's end.", "eV": {"r²SCAN+rVV10": 0.08, "CCSD(T) on a cluster": 0.01, "HSE06-D3(BJ)": 0.06, "rev-vdW-DF2": 0.07, "RPBE": 0.06, "ωB97M-V on a cluster": -0.04}, "agreement": "The slab's 3 methods with dispersion span 0.02 eV. ωB97M-V on a cluster has the opposite sign to r²SCAN+rVV10.", "zero_point_term_to_add_eV": {"r²SCAN+rVV10": 0.01}}, {"quantity": "largest rise", "definition": "Each method's own largest rise from one state to a later one, between the reactants and the products, among the states that it calculated. In r²SCAN+rVV10 it's from the surface before the step to the products apart.", "eV": {"r²SCAN+rVV10": 3.17, "CCSD(T) on a cluster": 3.17, "HSE06-D3(BJ)": 3.17, "rev-vdW-DF2": 2.9, "RPBE": 2.45, "ωB97M-V on a cluster": 3.22}, "agreement": "The slab's 3 methods with dispersion span 0.27 eV, or 9% of r²SCAN+rVV10's value.", "zero_point_term_to_add_eV": {"r²SCAN+rVV10": -0.09}}, {"quantity": "reaction energy", "definition": "The energy of the products apart less that of the surface before the step. It's negative where the step releases energy. The surface after is the lowest of 3 relaxed forms.", "eV": {"r²SCAN+rVV10": 3.17, "CCSD(T) on a cluster": 3.17, "HSE06-D3(BJ)": 3.17, "rev-vdW-DF2": 2.9, "RPBE": 2.45, "ωB97M-V on a cluster": 3.22}, "agreement": "The slab's 3 methods with dispersion agree on the sign, and span 0.27 eV, or 9% of r²SCAN+rVV10's value. RPBE, without dispersion, has the same sign as r²SCAN+rVV10.", "zero_point_term_to_add_eV": {"r²SCAN+rVV10": -0.09}}, {"quantity": "reaction energy before anything leaves", "definition": "The energy of the path's end less that of the surface before the step.", "eV": {"r²SCAN+rVV10": 2.81, "CCSD(T) on a cluster": 3.0, "HSE06-D3(BJ)": 2.77, "rev-vdW-DF2": 2.56, "RPBE": 2.36, "ωB97M-V on a cluster": 3.06}, "agreement": "The slab's 3 methods with dispersion agree on the sign, and span 0.25 eV, or 9% of r²SCAN+rVV10's value. RPBE, without dispersion, has the same sign as r²SCAN+rVV10.", "zero_point_term_to_add_eV": {"r²SCAN+rVV10": -0.09}}, {"quantity": "desorption energy of what leaves", "definition": "The energy of the products apart less that of the path's end. It includes the surface's relaxation afterwards, and no barrier to it was searched for.", "eV": {"r²SCAN+rVV10": 0.36, "CCSD(T) on a cluster": 0.17, "HSE06-D3(BJ)": 0.4, "rev-vdW-DF2": 0.35, "RPBE": 0.09, "ωB97M-V on a cluster": 0.16}, "agreement": "The slab's 3 methods with dispersion agree on the sign, and span 0.05 eV, or 14% of r²SCAN+rVV10's value. RPBE, without dispersion, has the same sign as r²SCAN+rVV10.", "zero_point_term_to_add_eV": {"r²SCAN+rVV10": 0.0}}], "rate_constants": {"about": "log₁₀ of rates in s⁻¹ over one saddle at one site, by harmonic transition-state theory. Each takes its method's energies, and r²SCAN+rVV10's quantum vibrations of the atoms that the zero-point terms cover, with those under 50 cm⁻¹ raised to that. The spread is that of the methods with dispersion. It isn't the whole error, since tunnelling, other paths, anharmonic motion and the other atoms' entropy are left out. None is given where a barrier is too low for the theory, or from a molecule that the method binds by under 3kT. They haven't been checked against measurements, and aren't rates of growth or etching.", "tables": [{"of": "From the surface before the step over the saddle. The products lie above this saddle, so the whole step can be far slower.", "rates": [{"celsius": 400, "log10_per_second": {"r²SCAN+rVV10": -7.9, "CCSD(T) on a cluster": -8.8, "HSE06-D3(BJ)": -7.5, "rev-vdW-DF2": -5.9, "RPBE": -4.3, "ωB97M-V on a cluster": -8.8}, "spread_in_decades": 2.9}, {"celsius": 600, "log10_per_second": {"r²SCAN+rVV10": -3.0, "CCSD(T) on a cluster": -3.7, "HSE06-D3(BJ)": -2.7, "rev-vdW-DF2": -1.5, "RPBE": -0.3, "ωB97M-V on a cluster": -3.7}, "spread_in_decades": 2.2}, {"celsius": 800, "log10_per_second": {"r²SCAN+rVV10": 0.1, "CCSD(T) on a cluster": -0.5, "HSE06-D3(BJ)": 0.4, "rev-vdW-DF2": 1.3, "RPBE": 2.3, "ωB97M-V on a cluster": -0.5}, "spread_in_decades": 1.8}, {"celsius": 1000, "log10_per_second": {"r²SCAN+rVV10": 2.2, "CCSD(T) on a cluster": 1.7, "HSE06-D3(BJ)": 2.4, "rev-vdW-DF2": 3.2, "RPBE": 4.1, "ωB97M-V on a cluster": 1.7}, "spread_in_decades": 1.5}]}, {"of": "Backwards from the path's end over the saddle. The molecule can desorb instead, so this doesn't rank gases by how readily they react.", "rates": [{"celsius": 400, "log10_per_second": {"r²SCAN+rVV10": 11.6, "CCSD(T) on a cluster": null, "HSE06-D3(BJ)": 11.8, "rev-vdW-DF2": 11.7, "RPBE": null, "ωB97M-V on a cluster": null}}, {"celsius": 600, "log10_per_second": {"r²SCAN+rVV10": 11.8, "CCSD(T) on a cluster": null, "HSE06-D3(BJ)": 11.9, "rev-vdW-DF2": 11.9, "RPBE": null, "ωB97M-V on a cluster": null}}, {"celsius": 800, "log10_per_second": {"r²SCAN+rVV10": 11.9, "CCSD(T) on a cluster": null, "HSE06-D3(BJ)": 12.0, "rev-vdW-DF2": 11.9, "RPBE": null, "ωB97M-V on a cluster": null}}, {"celsius": 1000, "log10_per_second": {"r²SCAN+rVV10": 12.0, "CCSD(T) on a cluster": null, "HSE06-D3(BJ)": 12.0, "rev-vdW-DF2": 12.0, "RPBE": null, "ωB97M-V on a cluster": null}}]}]}, "states": {"about": "All of these are r²SCAN+rVV10's, unless a key names another method. An atom's number is its place in the cell, and a bonded neighbour is any atom within about 1.3 times the sum of the covalent radii, which at a saddle can be a mere contact. Energies count from the surface before the step, with any arriving gas far away. An imaginary wavenumber is from DFT's curvature along a direction that the optimiser's model gave, so its size is a lower limit. Stiff vibrations are the harmonic ones above 1300 cm⁻¹, of the atoms around the reacting bonds alone. Bader's charges are left out where their basins were doubtful, and on a slab with covalent bonds between like atoms, where their signs can mislead. Löwdin's are on another scale, and are too positive by the electrons that their orbitals miss, as their mean shows. A slab's gap and edges are those of the whole thin slab at its k-points, surface states and underside included, so they aren't the material's own. Those points omit Γ, so they can overstate even the slab's gap, and serve only to compare states. Where a molecule has no bound empty level, its LUMO is a state of its box. The dipole is the whole cell's, and is positive where its positive end is on top.", "in_order": [{"state": "the surface before the step", "is": "a minimum", "energy_eV": 0.0, "lengths_Å": {"Br84–H83": 3.89, "Si2–H83": 1.49, "Si5–H83": 3.15, "Si5–Br84": 2.26}, "stiff_vibrations_per_cm": [2154, 2156, 2158], "bonded_neighbours_Å": {"Si2": "H83 1.49, Si5 2.34, Si14 2.34, Si4 2.35", "Si5": "Br84 2.26, Si2 2.34, Si3 2.34, Si17 2.36", "H83": "Si2 1.49", "Br84": "Si5 2.26"}, "loewdin_charges_e": {"Si2": 0.14, "Si5": 0.29, "H83": -0.04, "Br84": -0.2, "mean of all atoms": 0.04}, "gap_eV": {"r²SCAN+rVV10": 2.07, "HSE06-D3(BJ)": 2.5}, "band_edges_from_the_vacuum_eV": {"r²SCAN+rVV10": {"highest_filled": -5.46, "lowest_empty": -3.39}, "HSE06-D3(BJ)": {"highest_filled": -5.7, "lowest_empty": -3.2}}, "dipole_e_Å": -0.12}, {"state": "the path's start", "is": "a minimum", "energy_eV": 0.0, "lengths_Å": {"Br84–H83": 3.89, "Si2–H83": 1.49, "Si5–H83": 3.15, "Si5–Br84": 2.26}}, {"state": "the saddle", "is": "a saddle", "energy_eV": 2.89, "lengths_Å": {"Br84–H83": 1.49, "Si2–H83": 2.2, "Si5–H83": 2.96, "Si5–Br84": 3.77}, "angles_deg": {"Si2–H83–Br84": 157, "Si5–Br84–H83": 47}, "imaginary_wavenumber_per_cm": 13, "stiff_vibrations_per_cm": [1792, 2144, 2177], "bonded_neighbours_Å": {"Si2": "Si5 2.29, Si4 2.37, Si14 2.40", "Si5": "Si2 2.29, Si17 2.32, Si3 2.33", "H83": "Br84 1.49", "Br84": "H83 1.49"}, "loewdin_charges_e": {"Si2": -0.16, "Si5": 0.26, "H83": 0.14, "Br84": -0.2, "mean of all atoms": 0.04}, "gap_eV": {"r²SCAN+rVV10": 0.99, "HSE06-D3(BJ)": 1.41}, "dipole_e_Å": -0.36}, {"state": "the path's end", "is": "a minimum", "energy_eV": 2.81, "lengths_Å": {"Br84–H83": 1.55, "Si2–H83": 2.0, "Si5–H83": 3.65, "Si5–Br84": 5.02}, "stiff_vibrations_per_cm": [1326, 2150, 2167], "bonded_neighbours_Å": {"Si2": "Si5 2.28, Si4 2.36, Si14 2.40", "Si5": "Si2 2.28, Si17 2.32, Si3 2.33", "H83": "Br84 1.55", "Br84": "H83 1.55"}, "loewdin_charges_e": {"Si2": -0.08, "Si5": 0.23, "H83": 0.11, "Br84": -0.27, "mean of all atoms": 0.04}, "gap_eV": {"r²SCAN+rVV10": 0.91, "HSE06-D3(BJ)": 1.3}, "dipole_e_Å": -0.52}, {"state": "the surface after the step", "is": "a minimum", "stiff_vibrations_per_cm": [2137, 2160], "bonded_neighbours_Å": {"Si2": "Si5 2.28, Si4 2.37, Si14 2.41", "Si5": "Si2 2.28, Si17 2.32, Si3 2.34"}, "loewdin_charges_e": {"Si2": -0.14, "Si5": 0.22, "mean of all atoms": 0.04}, "gap_eV": {"r²SCAN+rVV10": 0.99, "HSE06-D3(BJ)": 1.4}, "band_edges_from_the_vacuum_eV": {"r²SCAN+rVV10": {"highest_filled": -5.14, "lowest_empty": -4.15}, "HSE06-D3(BJ)": {"highest_filled": -5.35, "lowest_empty": -3.95}}, "dipole_e_Å": -0.07}, {"state": "the leaving gas", "is": "a molecule of HBr", "lengths_Å": {"Br84–H83": 1.42}, "stiff_vibrations_per_cm": [2636], "bonded_neighbours_Å": {"H83": "Br84 1.42", "Br84": "H83 1.42"}, "loewdin_charges_e": {"H83": 0.22, "Br84": -0.14, "mean of all atoms": 0.04}, "homo_lumo_gap_eV": {"r²SCAN+rVV10": 6.8, "HSE06-D3(BJ)": 7.32}}]}, "structures": {"about": "Positions in Å of the reacting groups and the atoms that hold them, with the vacuum along +z. The slab is periodic in its plane, so two bonded atoms may be printed a cell apart. The minima and saddles are r²SCAN+rVV10's.", "the path's start": "Si2 3.83 1.34 14.86; Si3 7.70 1.34 14.86; Si4 1.92 2.71 14.88; Si5 5.77 2.64 14.85; Si14 3.84 -0.01 12.95; Si17 5.77 4.09 12.99; H83 3.85 0.47 16.08; Br84 5.76 3.79 16.80", "the saddle": "Si2 3.78 1.18 15.14; Si3 7.66 1.34 14.83; Si4 1.96 2.67 14.87; Si5 5.61 2.38 14.46; Si14 3.88 0.03 13.03; Si17 5.75 4.13 12.96; H83 4.74 1.39 17.11; Br84 5.49 2.07 18.21", "the path's end": "Si2 3.76 1.21 15.10; Si3 7.66 1.33 14.83; Si4 1.94 2.69 14.86; Si5 5.62 2.37 14.46; Si14 3.88 0.02 13.02; Si17 5.74 4.14 12.96; H83 3.89 0.17 16.80; Br84 3.90 -0.52 18.18"}, "notes_on_the_results": {"doubts": ["At the saddle none of the step's own bonds is clearly forming or breaking: each is either well beyond a bond's length or little changed by the unstable mode, in which Br84 moves most. So it's either a very loose saddle or that of another motion on the way, such as a group's turning. Values that rest on it are this path's, and a better path may lie lower."]}, "run_times": ["relaxations with the learned potential PET-MAD and D3(BJ) (84 atoms): 16 s on 8 vCPUs (Intel Xeon).", "search for the step's paths with the learned potential PET-MAD and D3(BJ) (84 atoms): 2,064 s on 16 vCPUs (AMD EPYC).", "r²SCAN+rVV10 relaxation in our DFT code, with the learned potential PET-MAD choosing the steps, 4 runs (82 to 84 atoms): 41 to 91 s each on 16 vCPUs (AMD EPYC, Intel Xeon).", "r²SCAN+rVV10 single point in our DFT code, with a search for lower electronic states, 8 runs (82 to 84 atoms): 59 to 199 s each on 16 vCPUs (AMD EPYC, Intel Xeon).", "r²SCAN+rVV10 search for saddles and their ends in our DFT code, with the learned potential PET-MAD choosing the steps (84 atoms): 846 s on 16 vCPUs (AMD EPYC).", "r²SCAN+rVV10 relaxation of a molecule in our DFT code, with the learned potential PET-MAD choosing the steps (2 atoms): 29 s on 8 vCPUs (AMD EPYC).", "r²SCAN+rVV10 single point of a molecule in our DFT code, with a search for lower electronic states (2 atoms): 26 s on 8 vCPUs (AMD EPYC).", "rev-vdW-DF2 single point of a molecule in our DFT code, with a search for lower electronic states (2 atoms): 19 s on 8 vCPUs (AMD EPYC).", "RPBE single point of a molecule in our DFT code, with a search for lower electronic states (2 atoms): 10 s on 8 vCPUs (AMD EPYC).", "HSE06-D3(BJ) single point of a molecule in our DFT code, with a search for lower electronic states (2 atoms): 21 s on 8 vCPUs (AMD EPYC).", "rev-vdW-DF2 single point in our DFT code, with a search for lower electronic states (84 atoms): 55 s on 16 vCPUs (AMD EPYC).", "RPBE single point in our DFT code, with a search for lower electronic states (84 atoms): 43 s on 16 vCPUs (AMD EPYC).", "HSE06-D3(BJ) single point in our DFT code, with a search for lower electronic states (84 atoms): 13 s on one H200.", "rev-vdW-DF2 single points on 3 structures in our DFT code, with a search for lower electronic states (84 atoms): 369 s on 16 vCPUs (Intel Xeon).", "RPBE single points on 3 structures in our DFT code, with a search for lower electronic states (84 atoms): 197 s on 16 vCPUs (AMD EPYC).", "HSE06-D3(BJ) single points on 3 structures in our DFT code, with a search for lower electronic states (84 atoms): 48 s on one H200.", "r²SCAN+rVV10 force constants by finite differences in our DFT code, 4 runs (82 to 84 atoms): 384 to 522 s each on 16 vCPUs (AMD EPYC).", "r²SCAN+rVV10 force constants by finite differences in our DFT code (2 atoms): 40 s on 8 vCPUs (AMD EPYC).", "single points of a molecule or a capped cluster in HSE06-D3(BJ), ωB97M-V, r²SCAN+rVV10, in a triple-zeta basis, in our DFT code, 5 runs (2 to 20 atoms): 6 to 28 s each on 8 vCPUs (Intel Xeon).", "CCSD(T) of a molecule or a capped cluster in a triple-zeta basis, with MP2 in a quadruple-zeta one, in our DFT code, 4 runs (18 to 20 atoms): 81 to 163 s each on 16 vCPUs (AMD EPYC).", "CCSD(T) of a molecule or a capped cluster in a triple-zeta basis, with MP2 in a quadruple-zeta one, in our DFT code (2 atoms): 7 s on 8 vCPUs (Intel Xeon)."]}